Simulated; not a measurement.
{"property": "capture of carriers at a defect's level", "host": "β-Ga₂O₃", "formula": "Ga2O3", "space_group": "C2/m", "defect": "Mg on a site of Ga next to N on a site of O", "symbol": "Mg_Ga–N_O", "level": "(0/-1)", "lies_on": "site 2 of Ga's 2 kinds (6 O at a mean 2.00 Å in the crystal) and site 3 of O's 3 kinds (3 Ga at a mean 1.87 Å in the crystal)", "series": ["Capture at the levels of Mg_Ga–N_O in β-Ga₂O₃", "Capture at the (0/-1) level of Mg_Ga in β-Ga₂O₃, alone and with a neighbouring defect", "Capture at the (0/-1) level of N_O in β-Ga₂O₃, alone and with a neighbouring defect"], "method": "Every value is calculated by DFT, and not measured, in our plane-wave PAW DFT code. Each is under its method's name: the screened hybrid HSE06; DD-r²SCAN, which is r²SCAN with a share of 1/ε∞ = 0.265 of unscreened exact exchange; the middle-range hybrid HISS; or plain r²SCAN, whose gap is too narrow. The cell has 170 sites, on r²SCAN's lattice, with one mean-value k-point and smooth cutoffs centred on 510 eV (HSE06 and HISS) and 540 eV (DD-r²SCAN and r²SCAN). Each charge's start came from a search of many sites, shapes and spins in r²SCAN and HSE06, on an earlier build. HSE06 relaxed those starts. To find two states that a downhill path joins, one charge's structure is then given the other charge and relaxed. Each method relaxed both states at those spins, and followed each along the line through the minima, with closed shells kept unpolarised. Lower electronic states were searched for at both minima's structures, and not at the other points. The points take a looser SCF tolerance than the default, which moved a test's energy by under 0.2 meV. Where the carrier leaves its orbital on the defect, the difference of the two curves is extended as a straight line. Levels have Kumagai and Oba's correction (Phys. Rev. B 89, 195205), and count from that method's own band edges. The ions beyond the cell are added, as a second vibration that a point charge displaces, to the relaxation energies, Huang–Rhys factors, light, barriers and cross-sections. Cross-sections follow Alkauskas, Yan and Van de Walle (Phys. Rev. B 90, 075202), on each method's anharmonic curves. All take HSE06's electron–phonon coupling with the bands within 26 meV of the edge, uncorrected for the cell's charge, and a point charge's Sommerfeld factor at HSE06's harmonic mean mass. That analysis is by our own code. There is no spin–orbit coupling, dispersion term, vibrational entropy or narrowing of the gap by vibrations.", "lab_check": {"result": "This kind missed most of the marks that were set before it was compared with measurements. Only its levels passed. The figures are HSE06's, mostly for Si, Ge and GaN, and no gate oxide or silicon nitride was checked.", "levels": "Passed in HSE06 and DD-r²SCAN, and missed in the other two. 55 of 57 were found, and missed by 0.13 eV on average (10% of the gap), and by up to 0.67. DD-r²SCAN's missed by 0.13, HISS's by 0.18 and r²SCAN's by 0.28. Differences within a host missed by 0.14 eV, which is 90% of their mean size, though those over 0.2 eV had the right sign in 93% of pairs. The only three in oxides (Ga₂O₃ and ZnO) were all about 0.4 eV too shallow (34 to 71% of their depth). HSE06's gaps of GaN and AlN are 8% too narrow, and the other hybrids' 5 to 16% too wide. Oxides' gaps may be further off.", "relaxation_energies": "Missed. 20 were too large by 0.17 eV on average (53% of the measured mean), as an offset and not a factor, and the other hybrids' were larger still. In GaN about 0.07 eV of that comes from how the measured ones are defined. Changes within a host were good to 28%, and those over 0.1 eV had the right sign in 96% of pairs. Ten phonon energies were 37% too low, largely as they leave out the ions beyond the cell.", "light": "Missed. All 16 energies were too low, by 0.45 eV on average (17%; DD-r²SCAN's missed by 12% and HISS's by 11%) and by up to 1.3 in ZnO, though changes over 0.2 eV within a host all had the right sign. Ten widths in GaN were within 11% on average, but their order was unreliable.", "cross_sections": "Missed badly. 30 of 44 got a value. The 16 that release under three times their relaxation energy were off by a median factor of 10, and by up to 10⁵. The other 14 were off by a median factor of about 6,000, and by up to 10¹⁰ or more, nearly all too low, as were all 7 at attractive centres.", "barriers": "Missed. The cross-sections' own had a value for only 11, which missed by 0.02 eV on average, or as much as their size. Of the 16 classical barriers on the curves, 8 were under 0.1 eV, and the rest were 0.12 to 2.3 eV. So a high barrier or a small cross-section here doesn't show that the real capture is slow."}, "known_error": "A random sample, of 69 levels of 25 defects, was repeated in HSE06 in a cell about twice as large, at one k-point. In gaps over 2 eV the levels moved by 0.3% of the gap on average, the relaxation energies by 1.5% of their mean and the barriers by 5% of theirs. In narrower gaps those were 1.3%, 7% and 27%, the last mostly in a few cases. Cross-sections typically moved under twofold, but at worst by over 10⁵ (in Ge). By the later, fuller set of those repeats, about one in nine distances between the minima, and one in seven Huang–Rhys factors, moved by 10% or more. Searching 26 crossings in all coordinates changed their barriers by about 20% of their mean, and lowered 5 by over 0.1 eV. In a small cell, VASP's HSE06 repeated 172 sums of the two relaxation energies to 0.3% of their mean in the wider gaps, and to 0.5% in the narrower. In one more it ended in another electronic state, and was 55% higher. A barrier that rests on an extended curve is rough. Searching 61 defects again, with three times the random moves, found a lower state at 7 of their 183 stable charges (4%).", "definitions": "Q is the mass-weighted distance along the straight line from the higher charge's minimum (x = 0) to the lower's (x = 1). A charge's relaxation energy is its energy at the other's structure above its own minimum. Its phonon energy is from the cell's curvature along Q about that minimum, and its Huang–Rhys factor counts the phonons in its relaxation. A barrier on the curves is the least classical energy at which the two states meet, with the carrier at its band's edge. Tunnelling or a crossing off the line can make a real activation energy far lower, and a repulsive centre's field adds to it. Marcus's is (released − λ)²/4λ, for the mean relaxation energy λ, where the two are within twofold. A capture is inverted if it releases more than the final charge's relaxation energy. Light's energies are vertical ones, between the level and that band's edge. They're given where they lie in the gap and both charges keep the carrier on the defect, and don't show that it glows. A width is at half height, for a Gaussian. It takes one vibration along the line for all those in the cell, and so is narrower than they would give wherever soft and stiff ones both take part. A cross-section is for direct capture by many phonons alone, into one final structure, and is the coefficient over √(3kT/m), with the density-of-states mass. It leaves out capture through excited or hydrogen-like states, other vibrations, Auger capture and light, so a real one can be far larger. The carrier is taken to be in its band, though many oxides trap holes by themselves. A host's atom between the sites, with an empty site beside it, has sometimes just swung aside by about 1 Å, with its bonds whole. A small v is a vacancy.", "notes_with_values_in_HSE06_unless_they_name_another_method": ["In this host HSE06 traps a hole with no defect, about 0.24 eV from its band's edge. So a defect binds one only by as much as its level is deeper than that.", "Some of these results are doubtful; see the notes after them."], "band_gap_eV": {"HSE06": 4.21, "DD-r²SCAN": 5.54, "HISS": 5.39, "r²SCAN": 3.02}, "level_above_valence_band_eV": {"HSE06": 2.09, "DD-r²SCAN": 2.49, "HISS": 2.57, "r²SCAN": 1.04}, "distance_between_the_minima_u½Å": {"HSE06": 4.34, "DD-r²SCAN": 4.33, "HISS": 4.43, "r²SCAN": 4.15}, "longest_move_of_an_atom_Å": {"HSE06": 0.61, "DD-r²SCAN": 0.6, "HISS": 0.61, "r²SCAN": 0.59}, "part_of_each_relaxation_energy_from_ions_beyond_the_cell_eV": 0.3, "states": [{"charge": 0, "net_spin_μB": 0, "structure_in_HSE06": "One N lies 0.61 Å from a 3-fold site of O, with 1 O at 1.53 Å, 2 Ga at 1.93 Å and 1 Mg at 2.14 Å. One Mg lies on a 6-fold site of Ga, with 5 O at 2.01 to 2.15 Å and 1 N at 2.14 Å. Those two atoms are 2.14 Å apart.", "relaxation_energy_eV": {"HSE06": 2.14, "DD-r²SCAN": 2.2, "HISS": 2.46, "r²SCAN": 1.43}, "phonon_energy_meV": {"HSE06": 79, "DD-r²SCAN": 77, "HISS": 84, "r²SCAN": 69}, "Huang_Rhys_factor": {"HSE06": 27.0, "DD-r²SCAN": 28.0, "HISS": 30.0, "r²SCAN": 20.0}}, {"charge": -1, "net_spin_μB": 1, "structure_in_HSE06": "One N lies on a 3-fold site of O, with 2 Ga at 1.85 Å and 1 Mg at 2.05 Å. One Mg lies on a 6-fold site of Ga, with 5 O at 2.03 to 2.16 Å and 1 N at 2.05 Å. Those two atoms are 2.05 Å apart.", "relaxation_is_a_rough_one_from_an_extended_curve_in": "HSE06, DD-r²SCAN, HISS and r²SCAN", "relaxation_energy_eV": {"HSE06": 3.92, "DD-r²SCAN": 4.4, "HISS": 4.7, "r²SCAN": 3.52}, "phonon_energy_meV": {"HSE06": 33, "DD-r²SCAN": 34, "HISS": 35, "r²SCAN": 32}, "Huang_Rhys_factor": {"HSE06": 110.0, "DD-r²SCAN": 120.0, "HISS": 130.0, "r²SCAN": 100.0}}], "electron_capture": {"reaction": "Mg_Ga–N_O(0) + e⁻ → Mg_Ga–N_O(-1)", "centre": "neutral", "energy_released_eV": {"HSE06": 2.12, "DD-r²SCAN": 3.05, "HISS": 2.82, "r²SCAN": 1.99}, "barrier_rests_on_an_extended_curve_in": "DD-r²SCAN", "Marcus's_barrier_eV": {"HSE06": 0.07, "DD-r²SCAN": 0.0, "HISS": 0.04}, "absorbed_light_that_frees_the_carrier_eV": {"DD-r²SCAN": 5.26, "HISS": 5.28}, "no_cross_section": "No usable electron–phonon coupling was obtained."}, "hole_capture": {"reaction": "Mg_Ga–N_O(-1) + h⁺ → Mg_Ga–N_O(0)", "centre": "attractive", "energy_released_eV": {"HSE06": 2.09, "DD-r²SCAN": 2.49, "HISS": 2.57, "r²SCAN": 1.04}, "barrier_on_the_curves_eV": {"HSE06": 0.0, "DD-r²SCAN": 0.04, "HISS": 0.01, "r²SCAN": 0.09}, "Marcus's_barrier_eV": {"HSE06": 0.07, "DD-r²SCAN": 0.05, "HISS": 0.07}, "emitted_light_eV": {"DD-r²SCAN": 0.28, "HISS": 0.11}, "no_cross_section": "No usable electron–phonon coupling was obtained."}, "agreement_between_methods": {"the_level_lies": {"in the gap's lower half": "HSE06, DD-r²SCAN, HISS and r²SCAN"}, "the_lower_barrier_on_the_curves_is": {"the hole's": "HSE06, DD-r²SCAN, HISS and r²SCAN"}, "the_electron's_capture_is": {"not inverted": "HSE06, DD-r²SCAN, HISS and r²SCAN"}, "the_hole's_capture_is": {"not inverted": "HSE06 and r²SCAN", "inverted": "DD-r²SCAN and HISS"}, "range_of_λ_among_the_hybrids_as_percent_of_its_mean": 17}, "atoms_in_HSE06": {"orbital_that_takes_the_carrier": "By Löwdin's projections at x = 0.5 and one k-point, which can make like atoms differ, it has 63% on N1 (mostly p) and 22% on O1 (mostly p), and 1% on the half of the atoms that is furthest from the defect.", "bonds_and_near_distances_that_change_most_Å_from_0_to_-1": ["O1–N1 1.528 → 2.722", "Ga5–O1 2.204 → 1.950", "Ga4–O1 2.033 → 1.850", "Ga3–O1 2.026 → 1.850", "N1–Mg1 2.136 → 2.048", "Ga5–O7 1.929 → 2.007"], "columns": "atom | place at x = 0, in Å from the defect's middle | move to x = 1, in Å | moments at x = 0 and 1, in μB | Bader charges likewise", "nearest_atoms": ["N1 | -1.06 0.00 0.12 | 0.09 0.00 -0.60 | 0.00 0.78 | -0.97 -1.24", "Mg1 | 1.06 0.00 -0.12 | -0.01 0.00 -0.03 | 0.00 0.02 | 1.75 1.75", "O1 | -1.37 0.00 1.62 | -0.13 0.00 0.57 | 0.00 0.04 | -0.96 -1.33", "Ga1 | -1.93 1.52 -0.68 | -0.02 0.01 -0.10 | 0.00 0.04 | 1.90 1.90", "Ga2 | -1.93 -1.52 -0.68 | -0.03 -0.01 -0.10 | 0.00 0.04 | 1.90 1.90", "O2 | 1.32 -1.58 -1.33 | 0.08 -0.03 -0.01 | 0.00 0.01 | -1.41 -1.40", "O3 | 1.32 1.58 -1.33 | 0.08 0.03 -0.01 | 0.00 0.01 | -1.41 -1.40", "O4 | 2.96 0.00 0.60 | -0.02 0.00 0.01 | 0.00 0.00 | -1.40 -1.40", "O5 | 0.89 -1.62 1.28 | -0.05 0.02 0.01 | 0.00 0.00 | -1.37 -1.39", "O6 | 0.89 1.62 1.28 | -0.05 -0.01 0.01 | 0.00 0.00 | -1.37 -1.39", "Ga3 | -0.46 -1.59 2.48 | -0.06 0.06 0.05 | 0.00 0.00 | 1.96 1.98", "Ga4 | -0.46 1.59 2.49 | -0.06 -0.06 0.04 | 0.00 0.00 | 1.96 1.97", "Ga5 | -3.56 0.00 1.87 | 0.13 0.00 0.06 | 0.00 0.00 | 2.03 2.04", "O7 | -5.39 0.01 1.26 | 0.07 0.00 0.00 | 0.00 0.00 | -1.35 -1.35"]}, "curves_in_HSE06": {"columns": "x | Q in u½Å | the cell's energy in eV above its own minimum, of Mg_Ga–N_O(0) | of Mg_Ga–N_O(-1). Brackets mark a point that the curve leaves out, as one charge's electrons are changing their state there or before it, and a dash one that wasn't obtained.", "points": ["-0.32 | -1.38 | 2.681 | (5.479)", "-0.26 | -1.12 | 1.458 | (4.255)", "-0.18 | -0.80 | 0.620 | (3.416)", "-0.15 | -0.64 | 0.352 | (3.147)", "0.00 | 0.00 | 0.000 | (2.776)", "0.17 | 0.72 | 0.219 | 2.409", "0.33 | 1.45 | 0.624 | 1.393", "0.50 | 2.17 | 1.024 | 0.710", "0.67 | 2.89 | 1.355 | 0.293", "0.83 | 3.62 | 1.616 | 0.070", "1.00 | 4.34 | 1.840 | 0.000", "1.23 | 5.36 | 2.162 | 0.126", "1.51 | 6.57 | 2.658 | 0.587", "1.80 | 7.82 | 3.361 | 1.401", "2.10 | 9.10 | (4.313) | 2.620"]}, "host_crystal": {"primitive_cell_Å": ["0.0000 3.0398 0.0000", "-1.3888 0.0000 5.6410", "6.1283 -1.5199 0.0022"], "supercell_matrix": [[-2, -2, -1], [-4, 1, 0], [1, -1, -2]], "nearest_image_Å": 12.6, "means_over_directions_in_r²SCAN": {"optical_permittivity": 3.78, "static_permittivity": 11.0, "mean_longitudinal_optical_phonon_meV": 80}, "masses_of_one_band_and_valley_in_HSE06": {"electron": {"density_of_states": 0.27, "harmonic_mean": 0.27}, "hole": {"density_of_states": 3.7, "harmonic_mean": 3.6}}}, "notes_on_the_results": {"notes_with_values_in_HSE06_unless_they_name_another_method": ["At the other charge's structure Mg_Ga–N_O(0) has a lower electronic state than the one whose values are given: by 0.29 eV in HSE06 (net spin 2 μB), 0.50 eV in DD-r²SCAN (net spin 2 μB), 0.43 eV in HISS (net spin 2 μB) and 0.33 eV in r²SCAN (net spin 2 μB).", "In the search for starts this pair at -1 lay above its separated parts at every Fermi level, so there it isn't bound, and would last only while they can't move.", "In HSE06, DD-r²SCAN and HISS an atom moves by over 0.6 Å, so one straight vibration describes the change only roughly."]}, "run_times": ["HSE06 relaxation and search for lower electronic states in our DFT code, 3 runs (170 atoms): 23 to 47 s each on one H100.", "HSE06 in our DFT code: both charges' relaxations, the points of both curves, and the searches for lower electronic states (170 atoms): 359 s on one H100.", "HSE06 relaxation of the perfect supercell, and band edges in the primitive cell, in our DFT code (170 atoms): 19 s on one H200.", "DD-r²SCAN in our DFT code: both charges' relaxations, the points of both curves, and the searches for lower electronic states (170 atoms): 481 s on one H100.", "DD-r²SCAN relaxation of the perfect supercell, and band edges in the primitive cell, in our DFT code (170 atoms): 17 s on one H200.", "HISS in our DFT code: both charges' relaxations, the points of both curves, and the searches for lower electronic states (170 atoms): 348 s on one H100.", "HISS relaxation of the perfect supercell, and band edges in the primitive cell, in our DFT code (170 atoms): 51 s on one H200.", "r²SCAN in our DFT code: both charges' relaxations, the points of both curves, and the searches for lower electronic states (170 atoms): 1,120 s on 32 vCPUs (Intel Xeon 6975P-C).", "r²SCAN relaxation of the perfect supercell, and band edges in the primitive cell, in our DFT code (170 atoms): 20 s on 32 vCPUs (AMD EPYC)."]}